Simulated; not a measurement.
{"material": "amorphous SiO₂/largely crystalline HfO₂ with an oxide layer of 50% Rb and 50% Zr", "family": "dipole layers between amorphous silica and largely crystalline hafnia", "design": {"dopant": "Rb", "codopant": "Zr", "share": 50}, "added_cations_1e14_per_cm2": {"Rb": 3.63, "Zr": 3.63}, "method": "Learned potentials made this structure. NEP89 quenched the two films, and PET-MAD relaxed them, and then, with every mass set to 25 u, melted the middle of the stack at 5000 K, held it at 3200 K for 4.5 ps, cooled it to 1400 K in 9 ps and then to 100 K, and relaxed it. r²SCAN at 500 eV (PAW, Γ point, dipole correction) then relaxed it for up to 12 steps, towards 0.12 eV/Å. Atoms tagged 0 stayed where the potentials put them, and those tagged 2 moved as one body. The undoped stacks' and crystalline oxides' values were calculated beforehand in the DFT code, with the same PAW files. A threshold shift is the vacuum step of a blank, which is the same stack with a layer of HfO₂, less this stack's.", "check_against_measurements": "This method missed its check: for six elements, differences between mean shifts were 0.32 V off, where 0.25 was allowed and predicting no change gives 0.44. That supports a large change's direction, and not its size. The other quantities are unchecked. No measured shift was compared for Rb. No measured shift was compared for Zr.", "limits": "There is no silicon channel, gate metal or fixed charge, and the layer was put at the interface by hand. The potentials have no explicit long-range electrostatics. PET-MAD's energies favour large dipoles more than r²SCAN's do, so it probably exaggerates differences between layers. The slab's free faces can set its gap. The melt's height is fixed by an assumed volume for each oxide, which the added thickness mostly repeats.", "note": "This is one small glass. Its step scatters from glass to glass by 0.6 to 1.2 V, depending on the layer, so only the mean of many is a prediction. A state's shares are as the DFT code divides it among the atoms, and another division would give other shares.", "zero_of_the_shifts": "The blank only adds HfO₂ to HfO₂, which should shift nothing, yet its vacuum step lies 0.26 ± 0.05 V from that of the stack with no layer, for an unknown cause. So the zero of these shifts is unsure by about that much, and those from the blank were mostly more negative than the measured ones.", "threshold_shift_of_all_cells_V": {"mean": -1.13, "standard_error": 0.084, "cells": 127, "mean_from_the_stack_with_no_layer": -0.869}, "r2SCAN": {"vacuum_step_hafnia_less_silica_eV": -0.848, "slab_gap_eV": 3.806, "highest_filled_state_shares": {"Si": 0.01, "O": 0.93, "Hf": 0.04, "Zr": 0.02, "Rb": 0.01}, "lowest_empty_state_shares": {"Si": 0.06, "O": 0.53, "Hf": 0.16, "Zr": 0.04, "Rb": 0.21}, "threshold_shift_V": -0.556, "largest_force_left_eV_per_angstrom": 0.098, "dopants": {"Rb": {"effective_coordination_number": 5.48, "oxygen_bond_angstrom": 2.997, "share_of_its_oxygens_on_Si": 0.5, "share_of_its_oxygens_on_Hf": 0.59}, "Zr": {"effective_coordination_number": 4.96, "oxygen_bond_angstrom": 2.05, "share_of_its_oxygens_on_Si": 0.44, "share_of_its_oxygens_on_Hf": 0.5}}, "Si_O_Si_bridges": 43, "oxygens_on_one_Si": 11, "O_O_bonds": 0}, "structure_from_the_learned_potentials": {"cell_angstrom": [10.5, 10.5, 29.0], "elements": "Si O Si O O Si Si O Si O O O O Si O Si O O O O Si O Si O O Si Si Si O O O O Si O O Si O O O Si O O O Si O Si O O O O O O O Si Si O O O O O O O Si Si Si O Si O O Si O O O Hf O O O Hf Hf O Hf O O O O O O O O O O Hf O O O Hf O O O Hf O O O O O Hf O O O Hf O Hf O Hf Hf O Hf O O O O O Hf Hf O Hf Hf O O O Hf O Hf Hf O O Hf O O O Hf O Hf Hf O O O O Zr Rb Rb Rb O O O O O Zr Rb Zr Zr O", "tags": "000011000110111111111010000111101010110101001101010011001110000000001100122111212212122122211111112122112221221221221211122211112212211221222111111111111111111111", "positions_angstrom": [[4.75, 7.036, 8.484], [2.42, 5.132, 5.738], [0.911, 1.338, 6.003], [9.968, 1.146, 5.234], [8.001, 0.247, 11.827], [7.195, 5.528, 9.148], [4.015, 5.354, 6.116], [6.361, 6.863, 8.694], [9.177, 10.267, 5.667], [0.388, 8.681, 9.895], [4.973, 10.457, 11.582], [8.077, 5.046, 7.837], [1.284, 3.49, 12.095], [3.82, 0.56, 10.653], [6.229, 4.433, 9.97], [1.382, 9.052, 11.176], [2.367, 5.27, 10.156], [8.389, 7.275, 12.612], [4.472, 0.782, 9.172], [2.534, 7.657, 9.014], [1.209, 4.809, 9.086], [4.184, 5.686, 7.725], [2.879, 6.789, 10.362], [8.884, 2.545, 7.949], [4.571, 6.675, 5.328], [6.017, 2.934, 6.091], [1.333, 4.062, 6.332], [8.339, 1.293, 10.652], [2.21, 7.627, 11.582], [6.82, 5.132, 12.37], [2.501, 10.086, 10.654], [9.097, 10.41, 7.307], [10.293, 3.68, 11.433], [2.568, 8.235, 5.347], [3.229, 1.981, 11.173], [8.727, 3.839, 6.976], [0.394, 9.45, 12.357], [7.069, 1.332, 9.603], [7.56, 3.459, 5.886], [8.254, 5.845, 11.886], [10.188, 4.301, 6.338], [6.194, 2.553, 12.074], [1.618, 2.688, 5.497], [0.97, 7.788, 8.7], [0.469, 6.212, 8.718], [7.637, 9.426, 15.609], [4.386, 8.223, 7.424], [9.082, 2.572, 11.422], [6.209, 0.022, 7.343], [9.602, 0.766, 9.739], [0.701, 8.116, 7.165], [10.209, 9.089, 5.147], [0.1, 3.941, 9.864], [2.924, 3.156, 12.234], [6.171, 10.5, 5.713], [0.667, 1.459, 7.603], [8.254, 6.014, 10.282], [4.192, 4.26, 11.935], [4.467, 6.951, 10.151], [5.818, 1.536, 5.252], [7.659, 10.104, 5.137], [1.819, 3.884, 7.853], [4.148, 8.184, 5.801], [5.887, 1.155, 8.453], [1.2, 8.951, 5.861], [4.926, 4.071, 5.698], [9.696, 1.158, 8.193], [5.078, 9.391, 5.212], [9.564, 4.912, 12.264], [5.822, 4.022, 11.546], [1.77, 10.483, 5.873], [5.759, 2.565, 7.662], [4.33, 4.474, 19.49], [4.382, 2.512, 23.439], [0.382, 9.516, 21.85], [6.796, 4.236, 20.234], [5.614, 2.104, 14.845], [5.449, 2.508, 19.659], [7.048, 7.762, 22.336], [1.526, 9.596, 18.232], [4.385, 6.011, 23.438], [3.239, 0.763, 23.86], [9.329, 9.543, 18.184], [5.681, 7.761, 23.808], [1.551, 4.239, 20.13], [0.384, 6.014, 21.85], [5.633, 9.515, 21.852], [9.506, 0.808, 19.916], [0.429, 4.262, 23.805], [8.158, 2.512, 22.047], [8.161, 6.013, 22.045], [2.75, 4.123, 18.28], [6.793, 7.748, 20.216], [6.857, 9.492, 18.406], [3.219, 4.206, 16.347], [5.608, 6.032, 19.775], [9.304, 9.371, 14.746], [6.827, 2.61, 18.203], [8.489, 4.263, 23.858], [0.252, 5.999, 19.686], [5.63, 2.514, 21.852], [3.241, 7.764, 23.86], [1.533, 0.792, 20.193], [1.549, 7.774, 20.15], [0.379, 2.512, 21.847], [9.634, 2.512, 23.435], [3.238, 4.263, 23.863], [8.114, 7.994, 16.362], [5.68, 4.262, 23.808], [9.637, 9.512, 23.438], [1.525, 2.463, 18.189], [9.633, 6.012, 23.435], [0.432, 0.764, 23.807], [8.162, 4.254, 18.654], [1.797, 4.263, 22.334], [2.911, 9.514, 22.048], [2.833, 0.797, 18.549], [5.633, 6.012, 21.851], [4.285, 10.297, 14.102], [9.56, 7.694, 19.857], [4.095, 2.407, 18.066], [8.491, 0.765, 23.862], [4.384, 9.513, 23.437], [7.047, 0.763, 22.337], [6.86, 5.934, 18.225], [0.113, 9.52, 19.73], [8.116, 7.785, 18.347], [2.988, 0.79, 16.352], [2.908, 2.514, 22.049], [2.911, 6.012, 22.048], [8.058, 0.752, 18.37], [5.681, 0.764, 23.809], [1.797, 0.762, 22.333], [5.436, 9.516, 19.728], [9.524, 4.261, 20.099], [8.159, 9.513, 22.054], [1.799, 7.763, 22.334], [6.767, 0.824, 20.136], [8.49, 7.76, 23.862], [0.431, 7.764, 23.806], [7.046, 4.263, 22.334], [9.41, 5.85, 18.075], [4.134, 9.566, 15.942], [0.145, 2.502, 19.724], [4.27, 0.778, 19.999], [1.787, 6.018, 18.19], [4.096, 9.656, 18.096], [3.02, 2.718, 13.776], [5.828, 0.749, 13.25], [5.173, 7.695, 12.905], [0.21, 0.943, 15.843], [0.266, 7.054, 15.615], [7.106, 9.76, 13.941], [2.998, 7.974, 16.286], [7.916, 0.387, 16.351], [5.983, 9.106, 15.953], [4.331, 7.581, 19.476], [3.836, 2.478, 15.584], [7.622, 3.796, 14.974], [8.919, 9.223, 12.881], [2.702, 7.907, 18.303], [9.308, 2.607, 18.079]]}, "structure_after_r2SCAN": {"cell_angstrom": [10.5, 10.5, 29.0], "elements": "Si O Si O O Si Si O Si O O O O Si O Si O O O O Si O Si O O Si Si Si O O O O Si O O Si O O O Si O O O Si O Si O O O O O O O Si Si O O O O O O O Si Si Si O Si O O Si O O O Hf O O O Hf Hf O Hf O O O O O O O O O O Hf O O O Hf O O O Hf O O O O O Hf O O O Hf O Hf O Hf Hf O Hf O O O O O Hf Hf O Hf Hf O O O Hf O Hf Hf O O Hf O O O Hf O Hf Hf O O O O Zr Rb Rb Rb O O O O O Zr Rb Zr Zr O", "tags": "000011000110111111111010000111101010110101001101010011001110000000001100122111212212122122211111112122112221221221221211122211112212211221222111111111111111111111", "positions_angstrom": [[4.75, 7.036, 8.484], [2.42, 5.132, 5.738], [0.911, 1.338, 6.003], [9.968, 1.146, 5.234], [7.993, 0.267, 11.799], [7.211, 5.541, 9.145], [4.015, 5.354, 6.116], [6.361, 6.863, 8.694], [9.177, 10.267, 5.667], [0.401, 8.696, 9.89], [5.022, 10.451, 11.546], [8.077, 5.046, 7.837], [1.334, 3.496, 12.129], [3.856, 0.574, 10.651], [6.244, 4.453, 9.954], [1.415, 9.1, 11.146], [2.382, 5.292, 10.169], [8.428, 7.298, 12.575], [4.47, 0.812, 9.161], [2.534, 7.659, 9.008], [1.234, 4.815, 9.093], [4.184, 5.686, 7.725], [2.885, 6.815, 10.368], [8.884, 2.545, 7.949], [4.571, 6.675, 5.328], [6.017, 2.934, 6.091], [1.333, 4.062, 6.332], [8.345, 1.321, 10.638], [2.211, 7.665, 11.577], [6.875, 5.13, 12.352], [2.543, 10.102, 10.598], [9.097, 10.41, 7.307], [10.346, 3.681, 11.443], [2.568, 8.235, 5.347], [3.269, 1.978, 11.215], [8.727, 3.839, 6.976], [0.464, 9.582, 12.321], [7.086, 1.334, 9.575], [7.56, 3.459, 5.886], [8.295, 5.854, 11.874], [10.188, 4.301, 6.338], [6.259, 2.551, 11.977], [1.618, 2.688, 5.497], [0.97, 7.788, 8.7], [0.481, 6.209, 8.719], [7.968, 9.479, 15.638], [4.386, 8.223, 7.424], [9.134, 2.57, 11.438], [6.209, 0.022, 7.343], [9.61, 0.777, 9.739], [0.701, 8.116, 7.165], [10.209, 9.089, 5.147], [0.147, 3.925, 9.875], [2.989, 3.168, 12.262], [6.171, 10.5, 5.713], [0.667, 1.459, 7.603], [8.283, 6.021, 10.266], [4.249, 4.271, 11.931], [4.47, 6.977, 10.148], [5.818, 1.536, 5.252], [7.659, 10.104, 5.137], [1.819, 3.884, 7.853], [4.148, 8.184, 5.801], [5.887, 1.155, 8.453], [1.2, 8.951, 5.861], [4.926, 4.071, 5.698], [9.696, 1.158, 8.193], [5.078, 9.391, 5.212], [9.616, 4.932, 12.242], [5.873, 4.036, 11.529], [1.77, 10.483, 5.873], [5.759, 2.565, 7.662], [4.776, 4.574, 19.5], [4.836, 2.617, 23.454], [0.836, 9.621, 21.865], [7.248, 4.331, 20.243], [5.828, 2.128, 14.736], [5.893, 2.616, 19.665], [7.502, 7.867, 22.351], [1.952, 9.699, 18.257], [4.839, 6.116, 23.452], [3.693, 0.868, 23.875], [9.769, 9.644, 18.207], [6.135, 7.866, 23.823], [1.999, 4.334, 20.144], [0.838, 6.119, 21.865], [6.086, 9.62, 21.867], [9.944, 0.91, 19.936], [0.883, 4.367, 23.82], [8.612, 2.617, 22.062], [8.614, 6.118, 22.06], [3.179, 4.219, 18.314], [7.239, 7.85, 20.23], [7.28, 9.594, 18.422], [3.575, 4.308, 16.352], [6.047, 6.127, 19.8], [9.528, 9.329, 14.669], [7.257, 2.708, 18.201], [8.942, 4.368, 23.873], [0.692, 6.101, 19.708], [6.084, 2.618, 21.866], [3.694, 7.868, 23.874], [1.975, 0.9, 20.211], [2.002, 7.883, 20.169], [0.833, 2.616, 21.862], [10.088, 2.616, 23.45], [3.692, 4.368, 23.878], [8.488, 8.086, 16.43], [6.134, 4.366, 23.823], [10.09, 9.616, 23.453], [1.957, 2.564, 18.202], [10.087, 6.116, 23.45], [0.886, 0.868, 23.822], [8.603, 4.36, 18.664], [2.251, 4.368, 22.349], [3.364, 9.618, 22.063], [3.27, 0.901, 18.581], [6.086, 6.117, 21.866], [4.527, 10.249, 14.096], [10.011, 7.8, 19.892], [4.515, 2.516, 18.085], [8.944, 0.869, 23.878], [4.838, 9.618, 23.452], [7.501, 0.868, 22.352], [7.299, 6.038, 18.26], [0.554, 9.625, 19.755], [8.544, 7.87, 18.396], [3.387, 0.876, 16.386], [3.361, 2.618, 22.064], [3.365, 6.116, 22.063], [8.495, 0.841, 18.404], [6.134, 0.869, 23.824], [2.251, 0.867, 22.348], [5.873, 9.614, 19.746], [9.97, 4.364, 20.101], [8.613, 9.618, 22.069], [2.253, 7.867, 22.349], [7.216, 0.929, 20.141], [8.944, 7.865, 23.877], [0.885, 7.869, 23.821], [7.5, 4.367, 22.349], [9.852, 5.966, 18.101], [4.494, 9.638, 15.976], [0.583, 2.602, 19.736], [4.721, 0.883, 20.014], [2.218, 6.112, 18.22], [4.51, 9.74, 18.128], [3.128, 2.756, 13.809], [5.985, 0.739, 13.161], [5.265, 7.617, 13.025], [0.668, 0.58, 15.9], [0.591, 7.0, 15.632], [7.353, 9.895, 13.98], [3.348, 8.069, 16.309], [8.313, 0.448, 16.355], [6.334, 9.15, 15.986], [4.775, 7.667, 19.488], [4.106, 2.58, 15.56], [8.292, 3.064, 15.009], [9.0, 9.241, 12.838], [3.126, 8.0, 18.346], [9.74, 2.699, 18.086]]}, "run_times": ["melt and quench of 2 cells with the learned potential PET-MAD, 64 runs (162 atoms): 2,123 to 4,220 s each on 4 vCPUs (AMD EPYC, Intel Xeon).", "r²SCAN relaxation, 127 runs (162 atoms): 100 to 1,238 s each on 16 vCPUs (AMD EPYC, Intel Xeon).", "HSE06 single point, 4 runs (162 atoms): 411 to 592 s each on 16 vCPUs (AMD EPYC)."]}